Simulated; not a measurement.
{"formula": "AgFeF5", "space_group": "C2/c", "property": "orbital make-up of the electronic states", "method": {"name": "r²SCAN+U (U = 2.5 eV on Fe), with Löwdin's projections of the states", "program": "our DFT code", "known_error": "In our tests on eleven compounds of Cr to Ni, VASP's U, which acts on other orbitals than our DFT code's, gave the d states 1 to 9 points more of the valence edge, in one made the lowest empty state another band's, and moved the d states' centre up by up to 0.4 eV and the anion's p down by up to 0.6 in the five where those were compared, while another choice of orbitals often changes a share by 10 to 60% of itself."}, "notes": ["Our DFT code projects the states on free atoms' orbitals, made orthogonal by Löwdin's method, and our own script averages over energy, so counts and shares are approximate.", "A shell's centre is the mean energy of the middle 80% of its filled states, over all its element's atoms, and its marks are the means around their 10% and 90% points. Its count includes its share of the bonds, so a formally empty shell has one too.", "What a shell has below the lowest energy that is counted, as in the 2s bands of N, O and F, is left out, so its count can be short.", "Energies are from the valence-band top, and states are counted down to −12 eV. A shell may have gaps between its marks, so its centre is a mean and needn't be a level. Weight in a distant band can pull a mark far out, and the centre too.", "The U lowers the filled states of the shell that it acts on and raises the empty ones, so these figures depend on its size.", "The shares of the highest filled and the lowest empty state are means over any states that are degenerate with them. Those within 0.3 eV can differ, since a flatter band nearby can outweigh that state.", "The rest of the states lies in shells that aren't named, such as most elements' outer s, or in no orbital, as between the atoms. Most metals' empty p shells aren't projected on, so their neighbours' counts and shares take in part of that weight.", "The remaining notes are on the crystal's structure and ground state.", "r²SCAN+U can choose the wrong magnetic order, or give one to a crystal that really has none."], "caution": "The crystal's structure or ground state is in some doubt; see the notes after the results.", "structure": {"cell": {"a": 7.322, "b": 7.829, "c": 7.677, "beta": 115.61}, "sites": [["Ag", "4a", 0, 0, 0], ["Fe", "4b", 0, 0.5, 0], ["F", "4e", 0, 0.4649, 0.25], ["F", "8f", 0.0289, 0.2608, 0.9776], ["F", "8f", 0.2086, 0.0273, 0.3774]], "relaxed_in": "r²SCAN+U (U = 2.5 eV on Fe)", "starting_structure": "a calculated one, made by putting other elements into a structure from the Materials Project or the Crystallography Open Database and relaxing it with the learned potential PET-OMat"}, "values": {"filled_shells": {"Ag 4d": {"electrons_per_atom": 9.3, "centre_eV": -2.11, "lower_mark_eV": -4.6, "upper_mark_eV": -0.6}, "Fe 3d": {"electrons_per_atom": 5.5, "centre_eV": -5.78, "lower_mark_eV": -7.3, "upper_mark_eV": -1.9}, "F 2p": {"electrons_per_atom": 5.7, "centre_eV": -3.1, "lower_mark_eV": -5.5, "upper_mark_eV": -1.3}}, "shares_within_0.3_eV_of_the_valence_band_top_percent": {"Ag 4d": 51, "F 2p": 44, "Fe 3d": 3, "the rest": 3}, "shares_within_0.3_eV_of_the_conduction_band_bottom_percent": {"Ag 4d": 60, "F 2p": 35, "Fe 3d": 2, "the rest": 3}, "shares_of_the_highest_filled_state_percent": {"Ag 4d": 50, "F 2p": 48, "the rest": 2}, "shares_of_the_lowest_empty_state_percent": {"Ag 4d": 61, "F 2p": 32, "Fe 3d": 2, "the rest": 5}}, "ground_state": {"method": "r²SCAN+U", "program": "our DFT code", "energy_above_hull_meV_per_atom": 19, "magnetic_order": "antiferromagnetic"}, "notes_on_the_results": {"notes": ["The remaining notes are on the crystal's structure and ground state.", "The crystal has moments on Ag, which has no U, and in our tests on such compounds the gap in r²SCAN+U was typically a third of HSE06's."]}, "run_times": {"this_property": ["Our DFT code, r²SCAN+U single point with density of states (14 atoms, 100 k-points, 968-point k-mesh for the density of states, spin-polarised): 84 s on 16 vCPUs (AMD EPYC)."]}}